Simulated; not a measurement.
{"formula": "AgZnF3", "space_group": "R-3c", "property": "Seebeck coefficient against doping and temperature", "of": {"carriers": "holes"}, "method": {"name": "Boltzmann equation at a constant relaxation time, on HSE06's bands with spin–orbit coupling, as our own script fitted them to its levels and r²SCAN's", "program": "The DFT code and BoltzTraP2 26.3.1", "known_error": "In our only tests with gaps over 1 eV in r²SCAN, on three oxides and TiCoSb, whose gaps reach 2.2 eV, it fell short of all 14 measured coefficients, typically by a third."}, "notes": ["BoltzTraP2 interpolated the bands from 88 k-points that symmetry leaves distinct, and misses further points near the edges by about 1 meV.", "Each mass is that of one parabolic band with as many holes and the same conductivity or Seebeck coefficient.", "The values without an axis are for grains of all orientations side by side.", "While one sign of carrier conducts, the coefficient depends on how the relaxation time changes with energy, and not on its length. The second set of values has scattering in proportion to the density of states, which in doped crystals missed measurements by more, nearly always falling short, and sometimes had the wrong sign.", "Doping only moves the Fermi level in the static crystal's bands, which is crude at 10²¹ per cm³. Phonon drag and polarons are left out, and whether the crystal can be so doped or so heated isn't calculated.", "The remaining notes are on the crystal's structure and ground state.", "r²SCAN puts Cu's and Ag's filled d levels too high, so such a compound's gap is typically 1 to 2 eV too narrow, and can close."], "caution": "Some of these results are doubtful; see the notes after them.", "structure": {"cell": {"a": 5.628, "c": 13.583}, "sites": [["Ag", "6a", 0, 0, 0.25], ["Zn", "6b", 0, 0, 0], ["F", "18e", 0.4259, 0, 0.25]], "relaxed_in": "r²SCAN", "starting_structure": "a calculated one from the Alexandria database"}, "values": {"net_doping_per_cm3": [1e+18, 1e+19, 1e+20, 1e+21], "seebeck_coefficient_microvolt_per_K": {"300 K": [891, 692, 494, 295], "600 K": [925, 727, 528, 329], "900 K": [948, 750, 551, 352]}, "seebeck_coefficient_with_scattering_by_density_of_states_microvolt_per_K": {"300 K": [896, 697, 499, 303], "600 K": [933, 735, 536, 337], "900 K": [954, 756, 557, 358]}, "seebeck_coefficient_by_axis_microvolt_per_K": {"a": {"300 K": [893, 695, 496, 297], "600 K": [920, 722, 523, 324], "900 K": [937, 739, 540, 341]}, "c": {"300 K": [861, 664, 465, 267], "600 K": [981, 783, 584, 389], "900 K": [1033, 835, 636, 439]}}, "conductivity_over_relaxation_time_1e18_per_ohm_m_s": {"300 K": [0.0021, 0.021, 0.21, 2.1], "600 K": [0.0015, 0.015, 0.15, 1.5], "900 K": [0.0012, 0.012, 0.12, 1.2]}, "conductivity_over_relaxation_time_by_axis_1e18_per_ohm_m_s": {"a": {"300 K": [0.0029, 0.029, 0.29, 2.8], "600 K": [0.0021, 0.021, 0.21, 2.1], "900 K": [0.0016, 0.016, 0.16, 1.5]}, "c": {"300 K": [0.00048, 0.0048, 0.048, 0.46], "600 K": [0.00037, 0.0037, 0.037, 0.37], "900 K": [0.00041, 0.0041, 0.041, 0.41]}}, "fermi_level_below_the_valence_band_top_eV": {"300 K": [-0.22, -0.16, -0.1, -0.04], "600 K": [-0.48, -0.36, -0.24, -0.12], "900 K": [-0.75, -0.57, -0.39, -0.21]}, "conductivity_mass_in_electron_masses": {"300 K": [13, 13, 13, 14], "600 K": [19, 19, 19, 19], "900 K": [24, 24, 24, 24]}, "seebeck_mass_in_electron_masses": {"300 K": [22, 22, 22, 21], "600 K": [14, 14, 14, 14], "900 K": [11, 11, 11, 11]}, "highest_power_factor_over_relaxation_time_1e10_W_per_m_K2_s": {"300 K": 18, "600 K": 16, "900 K": 14}, "doping_at_that_power_factor_per_cm3": {"300 K": 1e+21, "600 K": 1e+21, "900 K": 1e+21}, "seebeck_coefficient_at_that_power_factor_microvolt_per_K": {"300 K": 295, "600 K": 329, "900 K": 352}, "gap_of_these_bands_eV": 3.6}, "ground_state": {"method": "r²SCAN", "program": "dft", "energy_above_hull_meV_per_atom": 0, "magnetic_order": "none"}, "notes_on_the_results": {"notes": ["The holes are so heavy that they may hop rather than move in bands, which the calculation assumes.", "The bands are r²SCAN's, corrected by a fit to HSE06's own levels at 46 k-points. Near the edges the fit misses a point that is left out of it by about 1 meV, on average.", "The bands have a gap of 3.60 eV, against a gap of 2.05 eV in r²SCAN with spin–orbit coupling.", "Within 0.3 eV of their top, the valence bands have maxima at the zone-boundary point k = (0, 0.5, 1) (3 valleys, shared by 2 bands), at the zone-boundary point k = (0, 0.5, 1) (3 valleys, 0.13 eV lower), at a point near k = (0.21, 0.21, 1.5) (one valley, 0.19 eV lower) and at the zone-boundary point k = (0, 0.5, 1) (3 valleys, 0.24 eV lower). Here k is in the reciprocal axes of the conventional cell. Valleys with a barrier of under 15 meV between them count as one.", "The highest power factor is sought among the dopings of 10¹⁷ to 10²¹ per cm³ that give the coefficient the carriers' own sign, and leave the Fermi level within 0.5 eV of the gap. At 300, 600 and 900 K it is still rising at one of those limits.", "The remaining notes are on the crystal's structure and ground state.", "Learned potentials relaxed some other structures of this formula and put them higher, and DFT didn't calculate them, so one may still be lower."]}, "run_times": {"this_property": ["r²SCAN+SOC single point with band energies, 3 runs (10 atoms, 4×4×4 k-mesh): from 7 s (bands at 44 k-points) to 12 s (bands at 62 k-points) on 16 vCPUs (AMD EPYC), summing to 28 s.", "r²SCAN+SOC single point with band energies, 2 runs (10 atoms, 4×4×4 k-mesh): 12 s (bands at 6 k-points) and 19 s (bands at 4 k-points) on 4 vCPUs (Intel Xeon).", "Gaussian-process model of a hybrid's correction to the bands, 3 runs: 1 to 2 s each on 4 vCPUs (Intel Xeon), summing to 4 s.", "HSE06+SOC single point with band energies, 2 runs (10 atoms, 3×3×3 k-mesh, light settings): 49 s (bands at 22 k-points) and 64 s (bands at 18 k-points) on 16 vCPUs (AMD EPYC).", "BoltzTraP2, band interpolation and Boltzmann transport (10 atoms, 12 bands, 88 irreducible k-points): 6 s on 4 vCPUs (AMD EPYC).", "BoltzTraP2, band interpolation and search for valleys (10 atoms, 12 bands, 88 irreducible k-points): 3 s on 4 vCPUs (Intel Xeon).", "Together these used 41 vCPU-minutes."]}}